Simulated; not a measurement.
{"defect": "a dangling bond on Si, backed by three Si", "passivant": "NH₂", "place": "0.8 Å into the Si₀.₇₅Ge₀.₂₅ from interface 2, strained Si₀.₇₅Ge₀.₂₅(001) under SiO₂", "stack": "SiO₂ on strained Si₀.₇₅Ge₀.₂₅(001)", "series": ["one dangling bond's passivants (at H110, a dangling bond on Si, backed by three Si) in a stack of SiO₂ on strained Si₀.₇₅Ge₀.₂₅(001), by the passivant", "NH₂ on the dangling bonds in a stack of SiO₂ on strained Si₀.₇₅Ge₀.₂₅(001)", "NH₂, at the dangling bond that H110 leaves in a stack of SiO₂ on Si(001) (model 3), and in stacks of the same bonding, by the channel's share of Ge"], "model": "The clean cell has 208 atoms and is 10.9 × 10.9 Å in the plane. It repeats 18 Å of Si₀.₇₅Ge₀.₂₅ and 12 Å of amorphous SiO₂, with no vacuum. In the plane the Si₀.₇₅Ge₀.₂₅ has r²SCAN's lattice constant of Si (a = 5.444 Å). The alloy is ordered, but its atoms that bond to the film's anions are all Si, and so are those that bear H. Its band edges are those of a 16-atom cell of another order, which in r²SCAN lay within 0.06 eV (about 10% of the gap) of the mean of six random 64-atom ones. The film is one small, fully bonded network of about 2.2 g/cm³, which stands in for the glass. The channel's atoms with one, two and three bonds to O number 2, 5 and 2 at interface 1, and 2, 5 and 0 at interface 2. The cell has the bonds of a model of SiO₂ on Si(001). That is one of 48 networks that were annealed by switching bonds under a model of springs, with six H atoms on chosen sorts of site. The learned potential PET-MAD relaxed the lowest, and r²SCAN chose among eight for a low energy, a clean gap, a small field in the channel and a usual density. The cell was aged until 47 anneals and pushes with PET-MAD proposed nothing that r²SCAN put 0.01 eV lower. r²SCAN then relaxed its atoms and its period. A real interface has many local structures, and this is only one. The disorder of so small a cell leaves a built-in field of about 0.5 V/nm in the film, in HSE06, which shifts its levels with depth. The alloy's order has two planes of pure Si and two of half Ge in turn, which a trend with depth will follow. The three planes beside interface 2 have no Ge.", "method": "Plane-wave PAW DFT in our DFT code, with waves that fade out about a cutoff of 510 eV and end at 561, the one k-point (¼, ¼, ¼) and 0.01 eV of Gaussian smearing. The meta-GGA r²SCAN and the screened hybrid HSE06 each relaxed all the atoms, at a fixed lattice. The learned potential PET-MAD, which knows no charge, relaxed 12 starts of the bare defect and 60 with the passivant, and proposed their forms. Rough neutral single points, and then the relaxed states' orbitals, suggested which charges could be stable with the Fermi level between about -1.6 and 2.5 eV on HSE06's scale below. No charge past ±4 was tried, nor past ±2 in a cell that differs from the clean one only by an O atom or an added H. r²SCAN relaxed the likeliest forms, and any that were built by rule, with the charge +1, 0 or −1 when bare and 0 with the passivant. In each charge that the passivated one held, it also relaxed any new form among the lowest two that another learned potential found from those forms and 32 or more distortions. For the passivated defect that search had two rounds, whose starts and forms are counted together, repeats included. The second had more and other distortions, and handed up to twice as many forms to r²SCAN. HSE06 relaxed the lowest of them, and further starts. Each charge's lowest state was then solved again with a free spin and a search for lower electronic states. A charge counts only if it stays at the defect, and its periodic images are removed by this study's own solution of Komsa and Pasquarello's model for layered dielectrics. The single points are only of the charges that HSE06 holds. So small a cell can't show a shallow level. A layer's band edges are calculated apart, in the same functional on a k-mesh, and lined up by the potential at its inner atoms. They are the bulk material's, and lack a thin layer's confinement, though a monolayer's are those of the lone sheet. A crystal's have r²SCAN's shift from spin–orbit coupling, which nothing else has, and a glass's lie in the tails of its bands. No energy has vibrations or temperature.", "known_errors": "Against 10 measured activation energies of H₂'s reaction with dangling bonds and of the H's loss, with zero-point terms, HSE06 was 0.35 eV off on average (16% of their size). That missed our marks, but beat predicting no change between like cases. The others' mean misses were: HISS 0.36 eV (17%), r²SCAN 0.39 eV (18%). At the Si and Ge of a channel, its barriers counted from H₂ in the gas were on average 0.33 eV too low (21%), and its energies to free an H atom 0.48 eV too high (18%). Some of the measured barriers count from H₂ dissolved in the oxide, which could move that first error by 0.1 eV (6%) either way. Those are all in Si, SiGe, SiC or SiO₂, and no other material's, passivant's or step's energy was checked. r²SCAN's anharmonic X–H stretches were on average 2.6% from 12 measured ones, some of them on free surfaces. That failed our check, as it did no better between like cases than predicting no change. Against 10 measured levels of dangling bonds at Si and SiC under SiO₂, HSE06 was 0.58 eV off on average (28% of the gap). That failed our check, as it did no better between like cases than predicting no change. On Si its +1/0 levels were on average 0.31 eV too low (28%), and its 0/−1 levels 0.13 eV too high (12%). On SiC those of a C adatom over a second-layer C, which may not be the measured centre, were 2.01 eV too high (62%). Against 46 measured levels of main-group defects in bulk crystals, placed in the middle of such stacks' channels, HSE06 gave a value for 43, and was 0.13 eV off on average (7% of the gap). That missed our marks, but beat predicting no change between like cases. Against 24 measured levels of transition metals placed likewise, HSE06 was 0.18 eV off on average (13% of the gap). That passed our check. Against 9 measured levels in insulators, which are less surely assigned, HSE06 gave a value for 7, and was 0.54 eV off on average (8% of the insulator's calculated gap), mostly too low. That missed our marks, but beat predicting no change between like cases. Against 36 measured valence offsets at insulators, HSE06 was 0.73 eV off on average (36% of their size), mostly too low. That missed our marks, but beat predicting no change between like cases. HSE06's isotropic hyperfine couplings were a median of 22% from 9 measured ones. That missed our marks, but beat predicting no change between like cases. A 4×4 k-mesh moved r²SCAN's formation energies of seven defects by up to 0.03 eV (about 1%) in a stack on Si that is 12 Å wide, and a Si vacancy's by 0.18 eV (about 5%) in one of 11 Å. The search for forms had one round unless the method says two, and it can miss a lower one, above all in a glass. After one round, a harder search put some charge over 0.1 eV lower in r²SCAN in 18 of 70 random defects, by 0.55 eV on average (19% of those formation energies) and up to 1.3. After two, a third round did so in 8 of 50 others, by 0.47 eV on average (23% of those formation energies) and up to 1.0. A state with fewer than two unpaired electrons had our DFT code's light search for lower electronic states, and its standard one lowered none of 180 such states. In 139 defects, VASP's r²SCAN levels on the same structures differed by 0.02 eV on average (0.8% of the first layer's HSE06 gap). In 73 cases drawn at random, a wider search from another seed found a passivated form over 0.1 eV lower in r²SCAN for 21, by up to 3.44 eV (74% of its binding energy). In 69 cases, VASP's r²SCAN binding energy on the same structures differed by 0.03 eV on average (0.5%).", "notes": ["The stack was built round an H atom at this site, so a larger passivant may have less room than one that was there as the insulator grew.", "In each charge the search preferred forms in which the passivant stays as a cap on that atom. One with other bonds can be lower.", "Bare: At a level outside the gap of Si₀.₇₅Ge₀.₂₅, one of the two charges would in time give its carrier to those bands. It stays at the defect here, since this thin cell's gap is wider or its own atoms hold it.", "With the passivant: No other charge was run, as no form had an orbital at the defect that could take one in that range. This cell can't show a shallow level.", "With the passivant: The defect may have further levels in its own layer's wider gap, since a charge whose orbital lies in the bands of Si₀.₇₅Ge₀.₂₅ can't be kept on it here.", "With the passivant: In charge 0 it lies 0.7 Å into the amorphous SiO₂ from interface 2, strained Si₀.₇₅Ge₀.₂₅(001) under SiO₂."], "conventions": "Edges, levels and orbitals count from each functional's own valence edge of Si₀.₇₅Ge₀.₂₅, where that layer comes nearest to the bare defect. A built-in field makes that edge vary with depth, which moves any energy that changes the charge. A binding energy is what it takes to remove the passivant, and a reaction energy is negative where passivation gives energy off. An energy at an edge or at mid-gap has the Fermi level there in Si₀.₇₅Ge₀.₂₅, and each defect in its lowest held charge. Atoms keep their numbers in the clean stack, added ones follow those, and z runs across the layers. Each near atom is at its periodic image nearest the defect, so a bond may cross the cell's edge. An IAO charge is an atom's charge in our DFT code's intrinsic atomic orbitals.", "band_edges_eV": {"HSE06": {"Si₀.₇₅Ge₀.₂₅": {"valence": 0.0, "conduction": 0.91}, "amorphous SiO₂": {"valence": -4.39, "conduction": 3.08}}, "HISS": {"Si₀.₇₅Ge₀.₂₅": {"valence": 0.0, "conduction": 1.17}, "amorphous SiO₂": {"valence": -4.91, "conduction": 3.64}}, "TASK": {"Si₀.₇₅Ge₀.₂₅": {"valence": 0.0, "conduction": 0.84}, "amorphous SiO₂": {"valence": -4.13, "conduction": 4.37}}, "r²SCAN": {"Si₀.₇₅Ge₀.₂₅": {"valence": 0.0, "conduction": 0.57}, "amorphous SiO₂": {"valence": -3.77, "conduction": 2.59}}, "G₀W₀ from HSE06, in the bulk crystal, on HSE06's scale, with no like correction to the defect's levels": {"known_error": "G₀W₀'s edges aren't shown to be better than the hybrids'. It has no vertex terms or vibrations, its gap of Si is 1.41 eV, or 26% over the 1.12 measured at room temperature, and a start from r²SCAN made seven crystals' gaps 6 to 15% narrower.", "Si₀.₇₅Ge₀.₂₅": {"valence": -0.55, "conduction": 0.63}}}, "binding_energy_eV": {"against a free NH₂ radical": {"with both in charge 0": {"HSE06": 3.43, "HISS": 3.51, "r²SCAN": 3.48}, "at the valence edge": {"HSE06": 3.43, "HISS": 3.51, "r²SCAN": 3.48}, "at mid-gap": {"HSE06": 3.43, "HISS": 3.51, "r²SCAN": 3.48}, "at the conduction edge": {"HSE06": 3.2, "HISS": 3.34, "r²SCAN": 3.35}}}, "reaction_energy_at_mid-gap_eV": {"exchanging atoms with N₂ molecules and H₂ molecules": {"HSE06": -1.95, "HISS": -2.16, "r²SCAN": -2.0}, "from NH₃, giving off 1/2 H₂": {"HSE06": -0.84, "HISS": -0.94, "r²SCAN": -1.01}}, "effect on the gap of Si₀.₇₅Ge₀.₂₅": {"bare, it has a deep level in the gap; with the passivant, it is neutral across the gap": ["HSE06", "HISS", "r²SCAN"]}, "lowest_held_charges_as_the_Fermi_level_rises_through_that_gap": {"bare": {"HSE06": ["0", "−1"], "HISS": ["0", "−1"], "TASK": ["0", "−1"], "r²SCAN": ["0", "−1"]}, "passivated": {"HSE06": ["0"], "HISS": ["0"], "r²SCAN": ["0"]}}, "charge_transition_levels_eV": {"bare": {"+1/0": {"HSE06": -0.31, "HISS": -0.24, "TASK": -0.58}, "0/−1": {"HSE06": 0.68, "HISS": 1.0, "TASK": 0.53, "r²SCAN": 0.44}}, "passivated": "No deep level was found."}, "agreement_of_the_functionals": {"spread_of_the_binding_energy_at_mid-gap": "0.08 eV, or 2% of HSE06's binding energy", "all_give_the_reaction_with_the_elements_one_sign": true, "all_give_one_effect_on_the_gap": true}, "bare_at_mid-gap_in_HSE06": [{"charge": "0", "net_spin_moment_mu_B": 1, "atoms": [{"atom": "Si7", "bonds_angstrom": {"Si15": 2.346, "Si16": 2.351, "Si8": 2.411}, "bond_angles_degrees": [109.3, 109.7, 110.1], "iao_charge": -0.02, "iao_charge_in_the_clean_stack": 0.1}], "largest_move_of_a_host_atom_angstrom": {"within 5 Å": 0.09, "beyond": 0.06}, "hirshfeld_spins": {"Si7": 0.56}, "hyperfine_couplings_MHz": [{"atom": "Si7", "isotope": "Si-29", "isotropic": -278.1, "principal_values": [-415.8, -210.5, -208.0]}, {"atom": "Si23", "isotope": "Si-29", "isotropic": -43.3, "principal_values": [-47.4, -42.2, -40.4]}, {"atom": "Si24", "isotope": "Si-29", "isotropic": -38.6, "principal_values": [-42.5, -37.6, -35.8]}, {"atom": "Si8", "isotope": "Si-29", "isotropic": -15.1, "principal_values": [-25.7, -10.8, -8.6]}], "localised_orbitals": [{"eV": -0.5, "spin": "up", "filling": 1.0, "share_on_the_near_atoms": 0.47, "largest_shares": {"Si7": 0.24}}, {"eV": 0.91, "spin": "down", "filling": 0.0, "share_on_the_near_atoms": 0.67, "largest_shares": {"Si7": 0.34, "Si8": 0.06}}], "included_correction_for_periodic_images_eV": 0.0}], "passivated_in_HSE06": [{"charge": "0", "net_spin_moment_mu_B": 0, "atoms": [{"atom": "N209", "bonds_angstrom": {"H211": 1.009, "H210": 1.011, "Si7": 1.731}, "bond_angles_degrees": [107.9, 113.6, 114.7], "iao_charge": -0.89}, {"atom": "H210", "bonds_angstrom": {"N209": 1.011}, "iao_charge": 0.31}, {"atom": "H211", "bonds_angstrom": {"N209": 1.009}, "iao_charge": 0.3}, {"atom": "Si7", "bonds_angstrom": {"N209": 1.731, "Si15": 2.358, "Si16": 2.392, "Si8": 2.42}, "bond_angles_degrees": [101.6, 107.1, 107.5, 108.4, 109.5, 122.3], "iao_charge": 0.46, "iao_charge_in_the_clean_stack": 0.1}], "new_bonds_angstrom": {"Si7–N209": 1.73, "N209–H210": 1.01, "N209–H211": 1.01}, "largest_move_of_a_host_atom_angstrom": {"within 5 Å": 0.21, "beyond": 0.09}, "included_correction_for_periodic_images_eV": 0.0, "near_atoms_angstrom": {"N209": [-0.12, -0.21, -0.2], "H211": [-0.84, 0.45, -0.46], "H210": [0.66, -0.07, -0.83], "Si7": [0.29, -0.16, 1.48], "Si8": [2.03, 1.52, 1.52], "O185": [2.24, 1.97, -0.08], "O186": [-0.13, -2.59, -1.59], "O167": [-2.32, -0.96, -1.82], "Si128": [-1.66, -2.32, -1.21], "O175": [-1.92, -2.42, 0.4], "Si15": [-1.58, 0.61, 2.68], "O170": [-0.82, 2.42, -1.92], "O146": [2.43, -1.77, -1.56], "O161": [-2.57, 2.4, 0.01], "Si16": [1.15, -2.07, 2.64], "O159": [0.25, 0.59, -3.64], "Si116": [1.28, -2.63, -2.35], "Si120": [-1.56, 3.36, -0.82], "Si4": [-3.23, 1.71, 1.35], "Si140": [-0.84, 1.78, -3.42], "Si130": [-3.17, -0.13, -2.92], "Si23": [-0.31, 1.96, 4.12], "Si24": [2.53, -0.8, 4.06]}}], "hydrogen's_vibrations_in_r²SCAN": {"charge": "0", "stretches_with_only_that_bond's_atoms_moving_per_cm": [{"bond": "N209–H211", "length_angstrom": 1.01, "with_H": {"harmonic": 3580, "anharmonic_fundamental": 3438}, "with_D": {"harmonic": 2616, "anharmonic_fundamental": 2539}}]}, "run_times": ["r²SCAN relaxation in our DFT code, 10 runs (207 to 208 atoms): 37 to 139 s each on 16 vCPUs (AMD EPYC).", "search of the defect's forms with the learned potential PET-MAD, 3 runs (207 to 210 atoms): 106 to 482 s each on 16 vCPUs (AMD EPYC).", "r²SCAN single point with a search for lower states in our DFT code, 6 runs (207 to 208 atoms): 78 to 236 s each on 16 vCPUs (AMD EPYC).", "r²SCAN rough single points on the proposed forms in our DFT code, 3 runs (207 to 210 atoms): 39 to 104 s each on 16 vCPUs (AMD EPYC, Intel Xeon 6975P-C).", "HSE06 relaxation in our DFT code, 3 runs (207 to 208 atoms): 174 to 420 s each on 16 vCPUs (AMD EPYC).", "HSE06 single point with a search for lower states in our DFT code, 2 runs (208 to 210 atoms): 34 to 37 s each on one H100.", "HSE06 relaxation in our DFT code (207 atoms): 17 s on one H200.", "HSE06 single point with a search for lower states in our DFT code, 3 runs (207 atoms): 27 to 39 s each on one H200.", "HISS single point with a search for lower states in our DFT code, 4 runs (207 to 208 atoms): 49 to 67 s each on one H200.", "TASK single point with a search for lower states in our DFT code, 4 runs (207 to 208 atoms): 84 to 272 s each on 16 vCPUs (AMD EPYC).", "r²SCAN relaxation in our DFT code, 5 runs (210 atoms): 13 to 18 s each on one H100.", "relaxations with a learned potential, and not DFT, 2 runs (210 atoms): 8 to 9 s each on one shared H100.", "r²SCAN single point with a search for lower states in our DFT code (210 atoms): 13 s on one H100.", "HSE06 relaxation in our DFT code (210 atoms): 17 s on one H100.", "HISS single point with a search for lower states in our DFT code (210 atoms): 68 s on one H100.", "r²SCAN displacements of hydrogen in our DFT code (210 atoms): 312 s on 16 vCPUs (AMD EPYC 9755)."]}